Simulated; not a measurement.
{"formula": "CaGeO3", "space_group": "P-1", "property": "point defect", "of": {"defect": "F on O's site", "site": ["O", "2i", 0.3617, 0.8837, 0.6165]}, "method": {"name": "r²SCAN supercell at one k-point, searched from several starting structures in PBEsol, corrected for its size, and set against HSE06's band edges", "program": "VASP 6.6.1, with our DFT code for the band edges and the permittivity, and pydefect 0.10.1 for the correction"}, "notes": ["The remaining notes are on the crystal's structure and ground state.", "A crystal with this formula and space group has been made, but this one began from another, predicted structure, and needn't have the same arrangement of atoms.", "The gap in r²SCAN is typically 20 to 30% too narrow, by our tests."], "caution": "Some of these results are doubtful; see the notes after them.", "values": {"host_band_gap_eV": 5.22, "stable_charges": [1, -1], "transition_levels": [{"charges": "+1/-1", "above_valence_band_eV": 3.71, "below_conduction_band_eV": 1.51}], "formation_energy_with_fermi_level_at_valence_band_top_eV": {"+1": -2.18, "0": 2.01, "-1": 5.25}, "formation_energy_with_fermi_level_in_mid_gap_eV": 0.44, "growth_for_these_energies": {"favours_the_defect": "most", "chemical_potentials_from_elements_at_0_K_eV": {"F": -4.28, "O": -2.82}, "in_equilibrium_with": ["the phases into which the crystal would decompose, in its place", "elemental Ge", "solid Ca₂GeO₄ from the Materials Project", "solid CaF₂ from the Materials Project"]}, "capture_of_a_carrier": {"charge_before": -1, "captures": "hole", "zero_phonon_line_eV": 3.24, "relaxation_energy_eV": 1.7, "mean_phonon_energy_meV": 43, "huang_rhys_factor": 39.2, "classical_barrier_to_nonradiative_capture_eV": 0.35, "emission_peak_if_radiative_eV": 1.54, "emission_width_at_300_K_eV": 0.77}}, "structure": {"cell": {"a": 6.835, "b": 6.846, "c": 9.399, "alpha": 84.84, "beta": 70.65, "gamma": 77.32}, "sites": [["Ca", "2i", 0.0652, 0.4325, 0.1678], ["Ca", "2i", 0.2436, 0.2746, 0.4924], ["Ca", "2i", 0.2821, 0.8932, 0.8681], ["Ge", "2i", 0.1505, 0.9091, 0.2162], ["Ge", "2i", 0.2781, 0.7748, 0.4965], ["Ge", "2i", 0.4786, 0.4427, 0.8093], ["O", "2i", 0.0288, 0.2451, 0.7408], ["O", "2i", 0.0905, 0.1015, 0.0964], ["O", "2i", 0.0947, 0.6247, 0.5651], ["O", "2i", 0.1984, 0.9793, 0.3776], ["O", "2i", 0.2246, 0.5455, 0.9171], ["O", "2i", 0.3617, 0.8837, 0.6165], ["O", "2i", 0.3737, 0.3717, 0.2286], ["O", "2i", 0.4096, 0.7788, 0.104], ["O", "2i", 0.4803, 0.358, 0.634]], "relaxed_in": "r²SCAN", "starting_structure": "a calculated one from the Alexandria database"}, "ground_state": {"method": "r²SCAN", "program": "our DFT code", "energy_above_hull_meV_per_atom": 21, "magnetic_order": "none"}, "notes_on_the_results": {"notes": ["Charges from +1 to −1 were calculated, in a supercell of 90 atoms whose images lie 10.7 Å apart. There, at one mean-value k-point, away from Γ, VASP relaxed 13 defect structures with PBEsol, and then, with r²SCAN, the best at each charge that the defect held. A relaxation stops, often at its first step in the second functional, once it is predicted to gain under 4 meV more in the first or 8 meV in the second, and that gain is counted. One that runs out of steps may have up to 50 meV left. The size correction (after Kumagai and Oba) uses a static permittivity of 8.3 to 14.5 by axis. Of three sites it is on the one that is lowest at a charge of +1, by 0.23 and 1.00 eV in PBEsol. Its other charges were started only there, and on another site its levels may differ. Of the nine sites that O has, only three were calculated.", "Aligned by the mean electrostatic potential, HSE06's valence-band top lies 0.78 eV below r²SCAN's, and its conduction-band bottom 0.32 eV above r²SCAN's, whose gap is 4.13 eV with the supercell's settings. Unless it is said below, a deep level stays put while those edges move, so its depth changes by that edge's shift.", "The level (+1/−1) takes more than one electron at once (negative U), and there the charge 0 lies 0.47 eV higher.", "At a charge of +1, it has 1 Ge at 1.80 Å and 2 Ca at 2.39 to 2.72 Å, where O had 1 Ge at 1.71 Å and 2 Ca at 2.25 to 2.57 Å. At a charge of −1, it has 2 Ca at 2.13 to 2.35 Å and 1 O at 2.57 Å, where O had 1 Ge at 1.71 Å and 2 Ca at 2.25 to 2.57 Å (of which 1 Ca is now 3.28 Å away and 1 Ge is now 3.00 Å away), and lies 1.6 Å off the site.", "These energies put the crystal 12 meV per atom above its competing phases of other formulas, which is within the functional's error, so it is taken as level with them, which narrows the chemical potentials' range or fixes them.", "At a charge of −1 the defect can capture a hole from the valence-band top, which frees 3.24 eV. The atoms then move, by 6.6 amu^½ Å in mass-weighted distance, and give 1.70 eV to phonons, so the emission peaks at 1.54 eV. Of that relaxation, 0.40 eV is the correction for the cell's size, mostly for the ions' polarisation beyond it. The motion and its forces are only those within the cell. By the forces that set off that motion, the phonons' mean energy is 43 meV, and so the Huang–Rhys factor is 39. That makes the band 0.64 eV wide at half its height in the cold, and 0.77 eV at 300 K. The two states' parabolas cross 0.35 eV up, which is the classical barrier to capture without light. Any error in HSE06's gap passes into these energies. This capture is at the level (0/−1), 3.24 eV above the valence-band top and 1.98 eV below the conduction-band bottom. That isn't among the levels above, since the state at a charge of 0 misses being stable by 0.47 eV where it comes nearest. In that state, with one unpaired electron and 80% of the atoms' spin on one Ge, one O and one F, it has 1 Ge at 2.18 Å, 3 Ca at 2.29 to 2.71 Å and 1 O at 2.65 Å, where O had 1 Ge at 1.71 Å and 3 Ca at 2.25 to 2.88 Å, and lies 0.6 Å off the site. Stiff modes rule the phonons' mean energy, so the Huang–Rhys factor is a lower bound. The hole is taken from its band's edge, though by this method it first traps itself in this crystal, by 1.03 eV, which would lower the zero-phonon line by as much. In our tests in GaN, this method's emission peaks were 0.15 to 0.9 eV too low.", "F₂ and O₂ are taken as no richer than at 1000 K and 1 bar, and all else is at 0 K. With the Fermi level less than 2.18 eV above the valence-band top its energy is below zero, so it would form until it had pushed the Fermi level back.", "Only the nearest neighbours are listed, so longer bonds may be left out. HSE06 often makes so wide a gap too narrow, by a few tenths of an eV or, in the widest, by over 2 eV, so levels may lie further from one edge or both than is given, and one just inside the true gap may be missed. The edges' error also passes into the formation energies of charged states, and of those with a shallow or localised carrier.", "The remaining notes are on the crystal's structure and ground state.", "The crystal lies 21 meV per atom above another structure of this formula, one from the Materials Project in space group I4_1/a."], "on_the_method": {"known_error": "Twenty donors' levels were 0.15 eV from measured ones on average, but the seven deeper than 0.1 eV were 0.4 off and the worst 1.4; formation energies were 0.5 eV off for Schottky and Frenkel pairs, nearly all in halides, and a like calculation of neutral oxygen vacancies was 0.8 eV off."}}, "run_times": {"this_property": ["Our DFT code, r²SCAN single point (30 atoms, 24 k-points): 34 s on 4 vCPUs (Intel Xeon).", "Our DFT code, HSE06 single point with band energies (30 atoms, 18 k-points, bands at 3 k-points): 4.2 min on 16 vCPUs (Intel Xeon).", "Our DFT code, r²SCAN single point with band energies (30 atoms, 60 k-points, bands at 4 k-points): 9 s on 16 vCPUs (AMD EPYC).", "Our DFT code, r²SCAN DFPT Γ-point phonons, permittivity and Born charges with their ground state (30 atoms, 24 k-points, further k-points of its own for the field's response): 79 s on 16 vCPUs (AMD EPYC).", "pydefect, finite-size charge corrections, 13 runs: 2 to 4 s each on 4 vCPUs (AMD EPYC), summing to 33 s.", "Its runs, timed or not, include those on the perfect crystal, and any on an element, but not those behind its hull of competing phases."]}}